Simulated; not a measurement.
{"formula": "Ac2Te2S", "space_group": "Cmc2_1", "property": "electric field gradients and quadrupole couplings", "method": {"name": "r²SCAN+rVV10", "program": "dft", "known_error": "In our tests on 74 crystals, 83 quadrupole couplings of various elements lay typically 10% from the measured ones, and within 25% four times in five, though small ones can be far off."}, "notes": ["The gradients are for atoms at rest. Vzz is the tensor's principal value of largest size. A coupling is the size of eQVzz/h, for the isotope's tabulated quadrupole moment Q (Stone, IAEA, INDC(NDS)-0833, 2021). A site's number counts its element's sites in the structure's order.", "Spin–orbit coupling is left out, which can move the gradients at and beside Te. In our tests it moved some heavy elements' by next to nothing, and Bi's in Bi₂Se₃ by over half.", "We haven't compared a gradient at Ac1 and Ac2 with measurement, so the known error doesn't cover it.", "The remaining notes are on the crystal's structure and ground state.", "The gap in r²SCAN+rVV10 is typically 20 to 30% too narrow, by our tests.", "With spin–orbit coupling a gap in r²SCAN+rVV10 is usually too narrow, so it needn't be nearer the real one than the gap without."], "structure": {"cell": {"a": 4.706, "b": 18.319, "c": 8.437}, "sites": [["Ac", "4a", 0, 0.0518, 0], ["Ac", "4a", 0, 0.3229, 0.0742], ["Te", "4a", 0, 0.3026, 0.4705], ["Te", "4a", 0, 0.4516, 0.8023], ["S", "4a", 0, 0.0955, 0.6592]], "relaxed_in": "r²SCAN+rVV10", "starting_structure": "a calculated one from the Alexandria database"}, "values": {"sites": {"Ac1": {"Vzz_1e21_V_per_m2": -22.3, "asymmetry": 0.27}, "Ac2": {"Vzz_1e21_V_per_m2": -20.8, "asymmetry": 0.77}, "Te1": {"Vzz_1e21_V_per_m2": -3.19, "asymmetry": 0.47}, "Te2": {"Vzz_1e21_V_per_m2": -7.27, "asymmetry": 0.01}, "S": {"Vzz_1e21_V_per_m2": -1.58, "asymmetry": 0.29, "Vzz_axis": "along a", "isotope": "33S", "quadrupole_coupling_size_MHz": 2.65, "highest_NQR_line_MHz": 1.34}}}, "ground_state": {"method": "r²SCAN+rVV10", "program": "dft", "energy_above_hull_meV_per_atom": 35, "magnetic_order": "none"}, "notes_on_the_results": {"notes": ["By Löwdin's projections, S's p orbital along the axis of Vzz holds 1.55 electrons, and the two across it 1.53 each on average. These counts move charge from anions to cations, so they compare only between sites with like neighbours, and to about 0.03 electron. In our tests an imbalance of under 0.2 electron followed the gradient poorly."]}, "run_times": {"this_property": ["r²SCAN+rVV10 single point with electric field gradients (10 atoms, 144 k-points): 92 s on 4 vCPUs (Intel Xeon).", "r²SCAN+rVV10 single point (10 atoms, 144 k-points): 2.6 min on 4 vCPUs (Intel Xeon).", "Together these used 17 vCPU-minutes."]}}